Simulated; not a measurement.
{"formula": "LuC2", "space_group": "I4/mmm", "property": "relaxed structure and ground state", "method": {"name": "PBE0", "program": "dft", "in_general": "The crystal is relaxed with density functional theory in a plane-wave PAW code, using PBE0, a hybrid functional with a quarter of exact exchange, with spin. DFT starts from a learned potential's guess (PET-MAD or PET-OMat) where that lies near the starting structure, and from the starting structure too where the guess goes far. A few collinear magnetic orders are tried wherever a moment survives, and the relaxation keeps the starting symmetry unless such an order lowers it. All this is at 0 K, for perfectly ordered crystals, without zero-point energy, spin–orbit coupling, a Hubbard U or long-range dispersion forces. Here r²SCAN relaxes each crystal first and searches its magnetic orders. PBE0 then relaxes it again on a coarser k-mesh, and its energy is corrected to the usual mesh by the change that r²SCAN shows between the two. In HSE06, where we tested it, that leaves an error of about 2 meV per atom in an insulator, and up to 20 in a metal. Where both functionals give a crystal no moments and a gap of over 0.15 eV, and r²SCAN shows that the coarser mesh displaces its structure, that is corrected in the same way."}, "notes": ["PBE0 began from r²SCAN's result, and ran on a coarser k-mesh. Its energy is corrected to the usual mesh by the change that r²SCAN shows between the two, which in a metal leaves it uncertain by 5 to 20 meV per atom."], "values": {"volume_Å3_per_atom": 12.84, "density_g_per_cm3": 8.58, "formation_energy_eV_per_atom": -0.164, "band_gap_eV": 0.0, "magnetic_order": "none"}, "structure": {"cell": {"a": 3.576, "c": 6.024}, "sites": [["Lu", "2a", 0, 0, 0], ["C", "4e", 0, 0, 0.3928]], "relaxed_in": "PBE0", "starting_structure": "a calculated one from the Materials Project", "before_relaxation": {"space_group": "I4/mmm", "cell": {"a": 3.566, "c": 6.058}, "sites": [["Lu", "2a", 0, 0, 0], ["C", "4e", 0, 0, 0.3921]]}}, "notes_on_the_results": {"notes": ["Relaxed LuC₂: space group I4/mmm, 3 atoms in the primitive cell, 12.84 Å³ per atom, 8.58 g/cm³", "Neighbours: Lu has 10 C (2 at 2.37 and 8 at 2.61 Å) and 4 Lu at 3.58 Å. C has 1 C at 1.29 Å and 5 Lu (1 at 2.37 and 4 at 2.61 Å).", "Formation energy: −0.164 eV per atom, from hcp Lu (space group P6_3/mmc, ferromagnetic in the lowest state that our search found in PBE0, unlike the real metal) and graphite (space group P6_3/mmc).", "Magnetism: no moments. No lower state with moments came from a search in r²SCAN.", "r²SCAN had relaxed the crystal to 12.70 Å³ per atom.", "Band gap (PBE0): none, so it is a metal."]}, "run_times": {"this_calculation": ["r²SCAN single point, 6 runs (3 atoms): from 4 s (245 k-points, spin-polarised) to 13 s (5,488 k-points) on 4 vCPUs (AMD EPYC), summing to 40 s.", "r²SCAN relaxation (3 atoms, 972 k-points, 5 steps): 8 s on 4 vCPUs (AMD EPYC).", "r²SCAN relaxation (3 atoms, 5,488 k-points, 6 steps): 9 s on 16 vCPUs (AMD EPYC).", "PBE0 relaxation (3 atoms, 600 k-points, 5 steps): 1.9 min on 16 vCPUs (AMD EPYC).", "Together these used 37 vCPU-minutes."]}}